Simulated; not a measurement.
{"formula": "La2MgTiO6", "space_group": "P2_1/c", "property": "Seebeck coefficient against doping and temperature", "of": {"carriers": "electrons"}, "method": {"name": "Boltzmann equation at a constant relaxation time, on HSE06's bands with spin–orbit coupling, as our own script fitted them to its levels and r²SCAN's", "program": "The DFT code and BoltzTraP2 26.3.1"}, "notes": ["BoltzTraP2 interpolated the bands from 155 k-points that symmetry leaves distinct, and misses further points near the edges by about 1 meV.", "Each mass is that of one parabolic band with as many electrons and the same conductivity or Seebeck coefficient.", "The values without an axis are for grains of all orientations side by side. In so low a symmetry the axes are the conductivity's principal ones, which are found anew at each doping and temperature.", "While one sign of carrier conducts, the coefficient depends on how the relaxation time changes with energy, and not on its length. The second set of values has scattering in proportion to the density of states, which in doped crystals missed measurements by more, nearly always falling short, and sometimes had the wrong sign.", "Doping only moves the Fermi level in the static crystal's bands, which is crude at 10²¹ per cm³. Phonon drag and polarons are left out, and whether the crystal can be so doped or so heated isn't calculated.", "The remaining notes are on the crystal's structure and ground state.", "In a wide-gap oxide of Ti, V, Nb, Ta, Mo or W, the gap in r²SCAN is typically 0 to 15% below the measured edge of absorption, by our tests."], "caution": "Some of these results are doubtful; see the notes after them.", "values": {"net_doping_per_cm3": [1e+18, 1e+19, 1e+20, 1e+21], "seebeck_coefficient_microvolt_per_K": {"300 K": [-640, -443, -258, -138], "600 K": [-776, -578, -382, -199], "900 K": [-824, -626, -428, -233]}, "seebeck_coefficient_with_scattering_by_density_of_states_microvolt_per_K": {"300 K": [-542, -344, -156, -24], "600 K": [-666, -468, -273, -100], "900 K": [-738, -540, -343, -156]}, "seebeck_coefficient_by_axis_microvolt_per_K": {"best conducting": {"300 K": [-632, -435, -249, -129], "600 K": [-773, -574, -379, -199], "900 K": [-825, -626, -428, -235]}, "second": {"300 K": [-652, -455, -272, -147], "600 K": [-780, -582, -385, -198], "900 K": [-820, -622, -424, -227]}, "third": {"300 K": [-638, -441, -257, -138], "600 K": [-777, -579, -383, -201], "900 K": [-830, -632, -434, -240]}}, "conductivity_over_relaxation_time_1e18_per_ohm_m_s": {"300 K": [0.0095, 0.094, 0.9, 6.9], "600 K": [0.0061, 0.061, 0.6, 5.3], "900 K": [0.0043, 0.043, 0.43, 4.0]}, "conductivity_over_relaxation_time_by_axis_1e18_per_ohm_m_s": {"best conducting": {"300 K": [0.013, 0.13, 1.3, 9.0], "600 K": [0.0081, 0.081, 0.8, 7.0], "900 K": [0.0058, 0.058, 0.57, 5.3]}, "second": {"300 K": [0.0091, 0.091, 0.88, 7.6], "600 K": [0.0064, 0.064, 0.63, 5.7], "900 K": [0.0045, 0.045, 0.45, 4.2]}, "third": {"300 K": [0.0059, 0.059, 0.55, 4.3], "600 K": [0.0038, 0.038, 0.37, 3.3], "900 K": [0.0027, 0.027, 0.27, 2.5]}}, "fermi_level_above_the_conduction_band_bottom_eV": {"300 K": [-0.12, -0.06, 0.0, 0.09], "600 K": [-0.33, -0.21, -0.09, 0.04], "900 K": [-0.57, -0.39, -0.21, -0.02]}, "conductivity_mass_in_electron_masses": {"300 K": [3.0, 3.0, 3.1, 4.1], "600 K": [4.6, 4.6, 4.7, 5.3], "900 K": [6.5, 6.5, 6.5, 7.1]}, "seebeck_mass_in_electron_masses": {"300 K": [3.1, 3.1, 3.4, 5.4], "600 K": [4.5, 4.5, 4.5, 4.8], "900 K": [4.3, 4.3, 4.3, 4.2]}, "highest_power_factor_over_relaxation_time_1e10_W_per_m_K2_s": {"300 K": 13, "600 K": 21, "900 K": 22}, "doping_at_that_power_factor_per_cm3": {"300 K": 1e+21, "600 K": 1e+21, "900 K": 1e+21}, "seebeck_coefficient_at_that_power_factor_microvolt_per_K": {"300 K": -138, "600 K": -199, "900 K": -233}, "gap_of_these_bands_eV": 4.92}, "structure": {"cell": {"a": 5.559, "b": 5.587, "c": 9.624, "beta": 125.19}, "sites": [["La", "4e", 0.2562, 0.032, 0.7495], ["Mg", "2a", 0, 0, 0], ["Ti", "2d", 0.5, 0, 0.5], ["O", "4e", 0.1795, 0.0172, 0.257], ["O", "4e", 0.2635, 0.7087, 0.0404], ["O", "4e", 0.3341, 0.2212, 0.0421]], "relaxed_in": "r²SCAN", "starting_structure": "a measured one from the Crystallography Open Database"}, "ground_state": {"method": "r²SCAN", "program": "dft", "energy_above_hull_meV_per_atom": 0, "magnetic_order": "none"}, "notes_on_the_results": {"notes": ["The bands are r²SCAN's, corrected by a fit to HSE06's own levels at 38 k-points. Near the edges the fit misses a point that is left out of it by about 4 meV, on average.", "The bands have a gap of 4.92 eV, against a gap of 3.67 eV in r²SCAN with spin–orbit coupling. HSE06 places f bands only roughly, so these results would be unreliable if the narrow f bands of La lay near a band edge, which this calculation doesn't tell.", "Within 0.3 eV of their bottom, the conduction bands have minima at Γ (one valley), at the zone-boundary point k = (0.5, 0.5, −0.5) (one valley, 0.10 eV higher), at the zone-boundary point k = (0.5, 0, 0) (one valley, 0.27 eV higher) and at Γ (one valley, 0.28 eV higher). Here k is in the reciprocal axes of the conventional cell. Valleys with a barrier of under 15 meV between them count as one.", "The highest power factor is sought among the dopings of 10¹⁷ to 10²¹ per cm³ that give the coefficient the carriers' own sign, and leave the Fermi level within 0.5 eV of the gap. At 300, 600 and 900 K it is still rising at one of those limits."], "on_the_method": {"known_error": "In our only tests with gaps over 1 eV in r²SCAN, on three oxides and TiCoSb, whose gaps reach 2.2 eV, it fell short of all 14 measured coefficients, typically by a third."}}, "run_times": {"this_property": ["r²SCAN+SOC single point with band energies, 6 runs (20 atoms, 36 k-points): from 14 s (bands at 8 k-points) to 41 s (bands at 45 k-points) on 16 vCPUs (AMD EPYC), summing to 2.8 min.", "Gaussian-process model of a hybrid's correction to the bands, 3 runs: 1 to 2 s each on 4 vCPUs (AMD EPYC), summing to 4 s.", "HSE06+SOC single point with band energies, 3 runs (20 atoms, 18 k-points, light settings): from 2.8 min (bands at 9 k-points) to 3.9 min (bands at 12 k-points) on 16 vCPUs (AMD EPYC), summing to 10 min.", "BoltzTraP2, band interpolation and Boltzmann transport (20 atoms, 19 bands, 155 irreducible k-points): 8 s on 4 vCPUs (AMD EPYC).", "BoltzTraP2, band interpolation and search for valleys (20 atoms, 19 bands, 155 irreducible k-points): 3 s on 4 vCPUs (AMD EPYC).", "Together these used 3.5 vCPU-hours."]}}